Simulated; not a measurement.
{"formula": "Na3SbF6", "space_group": "P2_1/c", "property": "Bader charges", "method": {"name": "r²SCAN, with Bader's analysis of the density", "program": "our DFT code", "known_error": "In our tests on over 100 crystals, our DFT code's and VASP's mean charges of an element differed by 0.01 e in the median, and by about 0.3 e at most, in perchlorates, where our DFT code's match a calculation with all the electrons."}, "notes": ["A Bader charge is not an oxidation state: in a salt it's usually smaller, and in an alloy it also counts how the atoms share the space.", "Our own script averages the atoms' charges, and gives any maximum of the density on a bond between two like atoms of a non-metal or metalloid to those atoms.", "The values leave out spin–orbit coupling.", "The remaining notes are on the crystal's structure and ground state.", "The gap of a halide in r²SCAN is typically 25 to 35% too narrow, by our tests."], "structure": {"cell": {"a": 5.765, "b": 5.908, "c": 9.992, "beta": 123.22}, "sites": [["Na", "2a", 0, 0, 0], ["Na", "4e", 0.2141, 0.0557, 0.7276], ["Sb", "2d", 0.5, 0, 0.5], ["F", "4e", 0.1279, 0.1762, 0.4502], ["F", "4e", 0.2221, 0.7019, 0.4046], ["F", "4e", 0.4006, 0.0877, 0.2592]], "relaxed_in": "r²SCAN", "starting_structure": "a calculated one from the Alexandria database"}, "values": {"mean_charges_e": {"Na": 0.91, "Sb": 2.24, "F": -0.83}, "mean_basin_volumes_Å3": {"Na": 8.5, "Sb": 15.4, "F": 16.9}}, "ground_state": {"method": "r²SCAN", "program": "our DFT code", "energy_above_hull_meV_per_atom": 91, "magnetic_order": "none"}, "run_times": {"this_property": ["Our DFT code, r²SCAN single point with Bader charges (20 atoms, 140 k-points): 14 s on 16 vCPUs (Intel Xeon)."]}}